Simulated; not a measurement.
{"material": "amorphous Ga₀.₈Ta₀.₂O₁.₇ on monolayer WS₂", "family": "amorphous insulators on monolayer channels", "design": {"channel": "WS2", "host": "Ga", "guest": "Ta", "share": 0.2, "nitrogen": 0}, "what": "one cell of amorphous Ga₀.₈Ta₀.₂O₁.₇", "formula": "Ga35Ta9O75", "method": "Quenched from the melt with the learned potential PET-MAD, which also gave the vibrations, and relaxed with its cell in r²SCAN (our DFT code). The gap with vibrations is from one snapshot, so its difference from the gap at rest is noisy. A gap is at Γ. It passes over one filled level for every 20 anions, and up to as many empty ones that are spread over fewer than ten atoms. The optical permittivity is from r²SCAN in VASP.", "check_against_measurements": {"summary": "This method failed its check, against 20 barriers for holes by photoemission on MoS₂ and WS₂ of one or more layers. A change of insulator was 1.31 eV off (root mean square), where 0.5 was allowed and predicting no change gives 1.28. The values were 1.0 eV off, and the worst, one each of TiO₂ and ZnO, 2.5 eV. Three changes of channel on silica were 0.95 eV off, against 0.57. Six conduction edges by internal photoemission were from 0.4 eV too low to 1.4 eV too high. These figures are from before hydrogen was tethered to the anions in the melt. The channel's gap, which the barrier for electrons subtracts, is unchecked, as are the density, the permittivity and the bonds.", "properties": {}}, "caveats": ["By our own rule, a cell is partly crystallised if its cations' strongest Bragg peak is over half a perfect crystal's. Glassy ones have 0.15 to 0.4 of it, and some lie between.", "The hybrid's gaps of these glasses can miss those of real films by about 2 eV either way. Silica's is 9.9 eV against a measured 8.9 (Afanas'ev and Stesmans, 2000)."], "quench_ps": 15.6, "partly_crystallised": false, "density_g_cm3": 5.498, "optical_permittivity_zz": 3.322, "gap_ev": {"r2scan": 3.573, "hse06": 4.716, "dielectric_dependent_pbe0": 5.976, "dielectric_dependent_pbe0_with_vibrations": 5.611}, "cations": {"Ga": {"anions_around": 4.457, "median_bond_angstrom": 1.89}, "Ta": {"anions_around": 5.556, "median_bond_angstrom": 1.973}}, "largest_force_left_ev_angstrom": 0.027, "structure_from_learned_potential": {"lattice_angstrom": [[11.721, 0.0, 0.0], [0.0, 11.721, 0.0], [0.0, 0.0, 11.721]], "sites_fractional": [["O", 0.7758, 0.2668, 0.2125], ["Ga", 0.9274, 0.4153, 0.9038], ["Ta", 0.8175, 0.4171, 0.1867], ["Ga", 0.9873, 0.1044, 0.2596], ["Ta", 0.2914, 0.8276, 0.8439], ["O", 0.9071, 0.3828, 0.7463], ["O", 0.8919, 0.7348, 0.97], ["O", 0.3879, 0.935, 0.8989], ["O", 0.8114, 0.4426, 0.0025], ["Ga", 0.7916, 0.9602, 0.131], ["O", 0.3563, 0.0535, 0.2738], ["Ga", 0.5955, 0.0453, 0.4629], ["O", 0.6025, 0.0799, 0.8613], ["O", 0.3563, 0.8577, 0.6731], ["Ga", 0.3243, 0.3855, 0.2309], ["Ga", 0.5961, 0.7713, 0.2263], ["O", 0.1867, 0.8084, 0.9828], ["Ga", 0.3204, 0.4058, 0.501], ["O", 0.3734, 0.3096, 0.6124], ["Ga", 0.1166, 0.0058, 0.4419], ["O", 0.0322, 0.2528, 0.321], ["O", 0.9622, 0.8772, 0.1423], ["O", 0.0124, 0.1775, 0.1158], ["O", 0.4877, 0.5113, 0.5021], ["O", 0.7387, 0.8153, 0.1631], ["O", 0.0679, 0.6768, 0.1221], ["Ga", 0.0822, 0.2592, 0.472], ["O", 0.2494, 0.9233, 0.4503], ["Ta", 0.1214, 0.6449, 0.9581], ["O", 0.1526, 0.3927, 0.5132], ["O", 0.488, 0.8863, 0.2286], ["O", 0.3918, 0.7687, 0.4314], ["Ga", 0.3383, 0.1519, 0.3974], ["O", 0.6624, 0.4822, 0.1489], ["O", 0.8355, 0.0403, 0.0043], ["O", 0.039, 0.5942, 0.3646], ["O", 0.9672, 0.0745, 0.4193], ["O", 0.0123, 0.5486, 0.9027], ["Ga", 0.5218, 0.5345, 0.2008], ["Ta", 0.3179, 0.2759, 0.7554], ["O", 0.2032, 0.6757, 0.8149], ["O", 0.8161, 0.2301, 0.919], ["Ta", 0.8843, 0.0694, 0.5624], ["Ga", 0.3499, 0.8909, 0.3197], ["Ga", 0.7412, 0.5777, 0.0372], ["O", 0.7179, 0.8635, 0.802], ["Ga", 0.8878, 0.5713, 0.4285], ["Ga", 0.6836, 0.0013, 0.7426], ["Ta", 0.7328, 0.8099, 0.4858], ["O", 0.4448, 0.4012, 0.1313], ["O", 0.2622, 0.1466, 0.9106], ["O", 0.1776, 0.4406, 0.2337], ["O", 0.1801, 0.0087, 0.0689], ["Ga", 0.1198, 0.558, 0.5023], ["O", 0.5251, 0.6715, 0.1144], ["O", 0.8272, 0.7151, 0.4032], ["Ga", 0.735, 0.1487, 0.3051], ["Ga", 0.1573, 0.0763, 0.817], ["O", 0.2419, 0.2565, 0.1552], ["O", 0.7471, 0.1193, 0.4675], ["O", 0.1681, 0.2132, 0.7211], ["O", 0.7992, 0.6036, 0.7582], ["Ga", 0.8592, 0.5019, 0.6589], ["Ga", 0.2822, 0.7982, 0.5418], ["O", 0.0367, 0.9758, 0.586], ["Ga", 0.4925, 0.3618, 0.9893], ["Ga", 0.4338, 0.0946, 0.8956], ["O", 0.6421, 0.713, 0.5703], ["O", 0.0996, 0.9881, 0.2762], ["O", 0.7625, 0.5063, 0.532], ["O", 0.5814, 0.1211, 0.3167], ["O", 0.6494, 0.0464, 0.1099], ["O", 0.8397, 0.4558, 0.335], ["Ta", 0.8206, 0.7447, 0.8277], ["O", 0.9491, 0.7921, 0.7492], ["Ga", 0.0703, 0.55, 0.2189], ["Ga", 0.0068, 0.2514, 0.7498], ["O", 0.678, 0.6733, 0.9352], ["O", 0.8387, 0.0451, 0.2524], ["O", 0.6432, 0.9036, 0.3956], ["O", 0.6156, 0.2741, 0.0214], ["O", 0.4058, 0.7009, 0.8698], ["Ga", 0.4274, 0.9984, 0.6358], ["O", 0.584, 0.6452, 0.3327], ["Ga", 0.5263, 0.6559, 0.9586], ["Ga", 0.332, 0.5505, 0.8701], ["O", 0.4382, 0.0699, 0.4935], ["Ga", 0.0657, 0.8455, 0.667], ["O", 0.0043, 0.0986, 0.829], ["Ga", 0.0913, 0.3079, 0.1824], ["O", 0.976, 0.2133, 0.5919], ["O", 0.03, 0.298, 0.9093], ["O", 0.4306, 0.1044, 0.0597], ["O", 0.5867, 0.9839, 0.6201], ["Ga", 0.9524, 0.1591, 0.9694], ["O", 0.9739, 0.5571, 0.5658], ["O", 0.2781, 0.5632, 0.4962], ["Ga", 0.5055, 0.0444, 0.1916], ["O", 0.8008, 0.0929, 0.6985], ["O", 0.2836, 0.4266, 0.7919], ["O", 0.1941, 0.1456, 0.4643], ["O", 0.4371, 0.2682, 0.8752], ["Ta", 0.1299, 0.8819, 0.1442], ["O", 0.4814, 0.5054, 0.9209], ["O", 0.3867, 0.5342, 0.2805], ["Ga", 0.6268, 0.5716, 0.4993], ["O", 0.1686, 0.9227, 0.7759], ["O", 0.387, 0.1068, 0.7383], ["Ga", 0.2749, 0.1311, 0.0736], ["O", 0.2436, 0.8154, 0.2297], ["O", 0.1443, 0.7387, 0.5807], ["O", 0.838, 0.6032, 0.1627], ["Ga", 0.8909, 0.7415, 0.1288], ["O", 0.9823, 0.426, 0.1499], ["Ta", 0.6952, 0.1471, 0.9792], ["Ga", 0.4113, 0.6158, 0.4097], ["O", 0.3517, 0.3103, 0.3731], ["O", 0.823, 0.9108, 0.5668], ["O", 0.2388, 0.5519, 0.0018]]}, "structure_after_r2scan": {"lattice_angstrom": [[11.859, -0.274, 0.066], [-0.274, 11.433, -0.055], [0.066, -0.055, 11.744]], "sites_fractional": [["O", 0.7749, 0.281, 0.2221], ["Ga", 0.9321, 0.4071, 0.9069], ["Ta", 0.8186, 0.4357, 0.1986], ["Ga", 0.9895, 0.0976, 0.2623], ["Ta", 0.2958, 0.8231, 0.8339], ["O", 0.9253, 0.3792, 0.7482], ["O", 0.8648, 0.7225, 0.9771], ["O", 0.3928, 0.9349, 0.8932], ["O", 0.8272, 0.4447, 0.0147], ["Ga", 0.7731, 0.9818, 0.1283], ["O", 0.3546, 0.0636, 0.2768], ["Ga", 0.5922, 0.045, 0.4619], ["O", 0.6037, 0.0807, 0.8537], ["O", 0.3505, 0.8418, 0.6657], ["Ga", 0.3261, 0.3883, 0.2335], ["Ga", 0.5859, 0.7898, 0.2176], ["O", 0.1903, 0.8079, 0.9733], ["Ga", 0.3233, 0.4267, 0.5031], ["O", 0.3685, 0.3132, 0.6039], ["Ga", 0.1136, 0.993, 0.4432], ["O", 0.0378, 0.25, 0.3297], ["O", 0.9693, 0.8849, 0.1334], ["O", 0.0099, 0.1798, 0.1214], ["O", 0.4796, 0.5176, 0.5099], ["O", 0.7291, 0.8296, 0.155], ["O", 0.0833, 0.6837, 0.1215], ["Ga", 0.0868, 0.2563, 0.48], ["O", 0.2385, 0.9028, 0.4511], ["Ta", 0.1309, 0.639, 0.9629], ["O", 0.1552, 0.4009, 0.5187], ["O", 0.4811, 0.9004, 0.2196], ["O", 0.4011, 0.7787, 0.4277], ["Ga", 0.3365, 0.1585, 0.4052], ["O", 0.6687, 0.4951, 0.146], ["O", 0.8281, 0.0452, 0.998], ["O", 0.055, 0.6114, 0.3694], ["O", 0.966, 0.0575, 0.4176], ["O", 0.0104, 0.5532, 0.9076], ["Ga", 0.5241, 0.5292, 0.1794], ["Ta", 0.3185, 0.2691, 0.7469], ["O", 0.2133, 0.6626, 0.8145], ["O", 0.826, 0.239, 0.9157], ["Ta", 0.8782, 0.053, 0.5581], ["Ga", 0.3473, 0.8969, 0.3218], ["Ga", 0.7606, 0.5843, 0.0283], ["O", 0.7075, 0.8517, 0.7946], ["Ga", 0.9044, 0.5949, 0.4134], ["Ga", 0.6777, 0.9923, 0.7356], ["Ta", 0.7143, 0.7888, 0.4604], ["O", 0.4444, 0.3924, 0.1272], ["O", 0.2649, 0.1485, 0.9072], ["O", 0.1867, 0.4513, 0.2392], ["O", 0.1801, 0.0113, 0.0637], ["Ga", 0.1152, 0.5638, 0.5159], ["O", 0.5234, 0.6771, 0.1107], ["O", 0.8394, 0.7326, 0.3858], ["Ga", 0.7383, 0.1591, 0.3147], ["Ga", 0.1549, 0.0701, 0.8229], ["O", 0.2379, 0.2616, 0.157], ["O", 0.749, 0.1195, 0.4704], ["O", 0.1679, 0.2035, 0.719], ["O", 0.806, 0.5994, 0.7466], ["Ga", 0.8526, 0.4776, 0.6568], ["Ga", 0.2777, 0.7661, 0.5322], ["O", 0.0265, 0.96, 0.583], ["Ga", 0.4902, 0.357, 0.9816], ["Ga", 0.4341, 0.0964, 0.889], ["O", 0.6549, 0.6812, 0.5667], ["O", 0.1037, 0.9851, 0.2755], ["O", 0.7195, 0.4233, 0.5947], ["O", 0.5844, 0.1298, 0.3191], ["O", 0.6422, 0.0662, 0.1037], ["O", 0.8182, 0.4761, 0.3526], ["Ta", 0.813, 0.7399, 0.8243], ["O", 0.9482, 0.8006, 0.7663], ["Ga", 0.0861, 0.5629, 0.2247], ["Ga", 0.011, 0.2419, 0.7503], ["O", 0.6741, 0.6515, 0.922], ["O", 0.8342, 0.0542, 0.2509], ["O", 0.6371, 0.908, 0.3907], ["O", 0.6227, 0.2895, 0.0036], ["O", 0.4107, 0.7028, 0.8685], ["Ga", 0.4201, 0.9894, 0.628], ["O", 0.601, 0.6875, 0.339], ["Ga", 0.5277, 0.6581, 0.9547], ["Ga", 0.3314, 0.5478, 0.8702], ["O", 0.4343, 0.0665, 0.4895], ["Ga", 0.0635, 0.8394, 0.6723], ["O", 0.0043, 0.0896, 0.8346], ["Ga", 0.091, 0.313, 0.192], ["O", 0.978, 0.2039, 0.5924], ["O", 0.039, 0.2962, 0.9126], ["O", 0.4294, 0.1189, 0.0568], ["O", 0.5775, 0.9814, 0.6175], ["Ga", 0.9552, 0.1584, 0.9732], ["O", 0.9546, 0.5468, 0.5537], ["O", 0.2759, 0.5882, 0.5027], ["Ga", 0.5001, 0.0627, 0.1915], ["O", 0.8047, 0.08, 0.6994], ["O", 0.2854, 0.4195, 0.7908], ["O", 0.1929, 0.1394, 0.4694], ["O", 0.4438, 0.266, 0.861], ["Ta", 0.1339, 0.8796, 0.1423], ["O", 0.4746, 0.5041, 0.923], ["O", 0.4125, 0.5362, 0.2865], ["Ga", 0.6196, 0.5242, 0.565], ["O", 0.1731, 0.9187, 0.7709], ["O", 0.3837, 0.1013, 0.7304], ["Ga", 0.275, 0.1394, 0.0697], ["O", 0.2482, 0.818, 0.2245], ["O", 0.1319, 0.724, 0.5893], ["O", 0.8473, 0.6153, 0.1713], ["Ga", 0.8738, 0.7627, 0.1335], ["O", 0.9845, 0.4356, 0.1762], ["Ta", 0.6961, 0.1576, 0.9674], ["Ga", 0.4574, 0.6351, 0.4028], ["O", 0.3475, 0.3199, 0.3769], ["O", 0.7992, 0.8982, 0.5516], ["O", 0.2406, 0.541, 0.0043]]}, "run_times": ["r²SCAN and HSE06 on the channel in our DFT code, 2 runs (3 to 12 atoms): 22 to 28 s each on 16 vCPUs (AMD EPYC, Intel Xeon).", "melt, quench and vibrations of the glass with PET-MAD, 6 runs (119 atoms): 1,304 to 4,100 s each on 4 vCPUs (AMD EPYC, Intel Xeon).", "r²SCAN relaxation of the glass in our DFT code, 6 runs (119 atoms): 457 to 924 s each on 16 vCPUs (AMD EPYC, Intel Xeon).", "levels of the glass in our DFT code, once with HSE06 and twice with dielectric-dependent PBE0, 6 runs (119 atoms): 410 to 1,255 s each on 16 vCPUs (AMD EPYC, Intel Xeon).", "melt and quench of the film with PET-MAD, 16 runs (136 atoms): 1,053 to 2,653 s each on 4 vCPUs (AMD EPYC, Intel Xeon).", "relaxation of the sheet on the film with PET-MAD and D3, 16 runs (172 atoms): 337 to 1,108 s each on 4 vCPUs (AMD EPYC, Intel Xeon).", "r²SCAN+rVV10 relaxation of the stack in our DFT code, 16 runs (172 atoms): 67 to 192 s each on 16 vCPUs (AMD EPYC, Intel Xeon)."]}